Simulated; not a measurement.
{"formula": "Na4Au2BiP", "space_group": "Amm2", "property": "Mössbauer parameters", "of": {"nucleus": "197Au"}, "method": {"name": "r²SCAN", "program": "dft", "known_error": "Those of linear gold(I) were 11 to 38% too small, and those of square-planar gold(III) up to 1.9 mm/s off, most of all where the measured one is near zero."}, "notes": ["Spin–orbit coupling is left out, which can move the gradients at and beside Au and Bi. In our tests it moved some heavy elements' by next to nothing, and Bi's in Bi₂Se₃ by over half.", "The line was fitted to shifts from −1.47 to +2.45 mm/s, so one outside that range may be further off.", "The remaining notes are on the crystal's structure and ground state.", "The ground state's two gaps alone don't show whether spin–orbit coupling has inverted the bands.", "Without spin–orbit coupling, the gap in r²SCAN of a compound of Pb, Bi or Po can be far wider than the real one, as it is in PbTe and Bi₂Te₃.", "With spin–orbit coupling a gap in r²SCAN is usually too narrow, unless the bands are inverted, so it needn't be nearer the real one than the gap without."], "values": {"sites": {"Au": {"isomer_shift_mm_per_s": null, "quadrupole_splitting_mm_per_s": -4.7, "Vzz_1e21_V_per_m2": -42.5, "asymmetry": 0.51, "Vzz_axis": "towards a neighbouring P"}}}, "structure": {"cell": {"a": 5.776, "b": 9.06, "c": 7.382}, "sites": [["Na", "4d", 0, 0.1745, 0], ["Na", "4e", 0.5, 0.1866, 0.3028], ["Au", "4c", 0.2499, 0, 0.6931], ["Bi", "2a", 0, 0, 0.371], ["P", "2b", 0.5, 0, 0.9512]], "relaxed_in": "r²SCAN", "starting_structure": "a calculated one from the Open Quantum Materials Database"}, "ground_state": {"method": "r²SCAN", "program": "dft", "energy_above_hull_meV_per_atom": 18, "magnetic_order": "none"}, "notes_on_the_results": {"notes": ["The parameters are for atoms at rest. Velocities are for the γ ray of 77.3 keV. The splitting has the sign of eQVzz, for the ground level's tabulated quadrupole moment Q of +547 mb (Stone, IAEA, INDC(NDS)-0833, 2021).", "At Au the isomer shift comes out as +3.02 mm/s.", "By Löwdin's projections in the DFT code, Au's d orbitals hold 9.74 electrons, and dxy + dx²−y² − (dxz + dyz)/2 − dz² is +0.16, with z along the axis of Vzz. These counts move charge from anions to cations, so they compare only between sites with like neighbours, and to about 0.03 electron. A positive imbalance makes Vzz more positive, but uneven p orbitals, which aren't counted, often outweigh it.", "The isomer shift is against a source in Pt, from the density at the nucleus by a straight line that is fitted to the measured shifts of 12 sites. It misses those by nearly a fifth of their range, so the shift isn't given as a value."]}, "run_times": {"this_property": ["r²SCAN single point with electric field gradients (8 atoms, 200 k-points): 22 s on 4 vCPUs (Intel Xeon).", "r²SCAN single point (8 atoms, 200 k-points): 37 s on 4 vCPUs (Intel Xeon).", "Together these used 3.9 vCPU-minutes."]}}